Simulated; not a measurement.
{"formula": "GdAuAs2", "space_group": "Pnma", "property": "relaxed structure and formation energy", "method": {"name": "r²SCAN", "program": "dft", "known_error": "On compounds other than oxides and halides in our tests, it missed measured formation enthalpies by 0.06 eV per atom and volumes by 1.6% on average. Its competing phases and elements may have used any of our builds. Put on one zero, their energies agreed within 0.13 meV per atom in nine of ten, but about one magnetic run in fifty ended in another state."}, "notes": ["A learned potential took the relaxation's first steps, and DFT finished it. No distortion of lower symmetry was looked for, except any that an order of spins or orbitals brings, so the crystal may be unstable against one.", "The values with spin–orbit coupling rest on a further run, with no atom moved and the spins started along c. All the others leave it out.", "The hull is built from a list of measured and predicted phases of these elements, in the same method. Most of those were relaxed by a learned potential and then loosely by DFT, which in a few left the potential's cell as it was.", "In our tests the cohesive energies of 22 transition metals missed by 0.4 eV per atom on average, and a compound carries its elements' errors in proportion.", "The states at the Fermi level are averaged over about 0.1 eV.", "A label such as As1 counts that element's sites, in the structure's order.", "r²SCAN can choose the wrong magnetic order in a metal."], "structure": {"cell": {"a": 20.708, "b": 3.992, "c": 4.069}, "sites": [["Gd", "4c", 0.116, 0.25, 0.2266], ["Au", "4c", 0.2435, 0.25, 0.6637], ["As", "4c", 0.0023, 0.25, 0.6995], ["As", "4c", 0.3443, 0.25, 0.2348]], "relaxed_in": "r²SCAN", "before_relaxation": {"source": "a calculated one from the Materials Project", "space_group": "Cmce", "cell": {"a": 5.73, "b": 5.716, "c": 20.504}, "sites": [["Gd", "8f", 0, 0.2372, 0.1172], ["Au", "8e", 0.25, 0.4841, 0.25], ["As", "8d", 0.2727, 0, 0], ["As", "8f", 0, 0.237, 0.3453]]}}, "values": {"formation_energy_eV_per_atom": -0.825, "energy_above_hull_meV_per_atom": 68, "cohesive_energy_eV_per_atom": 4.12, "band_gap_eV": 0.0, "states_at_fermi_level_per_eV_per_atom": 0.1, "unenhanced_sommerfeld_coefficient_mJ_per_K2_per_mol_of_atoms": 0.24, "density_g_per_cm3": 9.95, "volume_Å3_per_atom": 21.02, "magnetic_order": "antiferromagnetic", "kind_of_order_is_decided_in_this_method": true, "net_moment_μB_per_formula_unit": 0.0, "formation_energy_with_spin_orbit_eV_per_atom": -0.826, "band_gap_with_spin_orbit_eV": 0.0, "states_at_fermi_level_with_spin_orbit_per_eV_per_atom": 0.11, "dimensions_of_bonding": 3, "is_polar": false, "nearest_neighbours_Å": {"As–As": 2.57, "Au–As": 2.72, "Gd–As": 2.94}, "neighbours": {"Gd": "8 As at 2.94 to 3.18 Å and 1 Au at 3.18 Å", "Au": "4 As (3 at 2.72 and 1 at 3.12 Å), 4 Au at 2.86 Å and 1 Gd at 3.18 Å", "As1": "2 As at 2.57 Å (102° apart) and 4 Gd (1 at 3.04, 2 at 3.17 and 1 at 3.18 Å)", "As2": "4 Au (3 at 2.72 and 1 at 3.12 Å) and 4 Gd (2 at 2.94 and 2 at 2.99 Å)"}, "shortest_distances_of_other_pairs_Å": {"Gd–Gd": 3.99}, "lowest_mixture_of_other_formulas": [{"formula": "GdAs", "space_group": "Fm-3m", "share_of_atoms": 0.5, "formation_energy_eV_per_atom": -1.746, "structure_is_from": "the Materials Project"}, {"formula": "Au2As3", "space_group": "C2/m", "share_of_atoms": 0.417, "formation_energy_eV_per_atom": -0.048, "structure_is_by_analogy": true}, {"formula": "Au", "share_of_atoms": 0.083}], "energy_above_that_mixture_meV_per_atom": 68}, "notes_on_the_results": {"notes": ["The crystal's relaxation began in space group Cmce with 16 atoms in the primitive cell, and didn't keep that symmetry.", "Through its 8 As, Gd shares faces with 4 Gd, edges with 4 Gd and 4 Au, and corners with 4 Gd and 8 Au. Through its 4 As, Au shares edges with 4 Gd and 4 Au, and corners with 8 Gd and 4 Au (Au–As–Au 88 to 95°).", "The formation energy is relative to ferromagnetic hcp Gd, fcc Au and black As (not its usual form).", "Another structure of this formula, one from the Materials Project in space group Cmce, lies 5 meV per atom above the crystal, which counts as a tie, and has nearly the same volume."]}, "run_times": {"relaxation_and_ground_state": ["r²SCAN single point (16 atoms, 32 k-points, spin-polarised): 32 s on 4 vCPUs (AMD EPYC).", "r²SCAN single point, 22 runs (spin-polarised): from 8 s (16 atoms, 100 k-points, light settings) to 2.5 min (32 atoms, 144 k-points) on 16 vCPUs, summing to 20 min.", "r²SCAN relaxation, 7 runs (spin-polarised): from 59 s (16 atoms, 128 k-points, 6 steps) to 7.3 min (32 atoms, 144 k-points, 11 steps) on 16 vCPUs (AMD EPYC), summing to 24 min.", "r²SCAN single point with band energies (32 atoms, 144 k-points, bands at 140 k-points, spin-polarised): 6.7 min on 16 vCPUs (AMD EPYC).", "r²SCAN single point with density of states (32 atoms, 30 k-points, 240-point k-mesh for the density of states, spin-polarised): 2.5 min on 16 vCPUs (AMD EPYC).", "r²SCAN+SOC single point with density of states (32 atoms, 30 k-points, 240-point k-mesh for the density of states): 6.3 min on 16 vCPUs (AMD EPYC).", "Together these used 16 vCPU-hours."]}}